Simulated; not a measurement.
{"formula": "ScCu5", "space_group": "F-43m", "property": "relaxed structure and formation energy", "method": {"name": "r²SCAN", "program": "dft", "known_error": "On alloys and other crystals with few anions or none in our tests, it missed measured formation enthalpies by 0.05 eV per atom and volumes by 1.5% on average. Its competing phases and elements may have used any of our builds. Put on one zero, their energies agreed within 0.13 meV per atom in nine of ten, but about one magnetic run in fifty ended in another state."}, "notes": ["A learned potential took the relaxation's first steps, and DFT finished it. No distortion of lower symmetry was looked for, except any that an order of spins or orbitals brings, so the crystal may be unstable against one.", "The hull is built from a list of measured and predicted phases of these elements, in the same method. Most of those were relaxed by a learned potential and then loosely by DFT, which in a few left the potential's cell as it was.", "In our tests the cohesive energies of 22 transition metals missed by 0.4 eV per atom on average, and a compound carries its elements' errors in proportion.", "The states at the Fermi level are averaged over about 0.1 eV.", "A label such as Cu1 counts that element's sites, in the structure's order.", "The formation energy is relative to hcp Sc (ferromagnetic in r²SCAN, unlike the real metal; the moments lower that metal by about 40 meV per Sc atom) and fcc Cu."], "caution": "Some of these results are doubtful; see the notes after them.", "values": {"formation_energy_eV_per_atom": -0.166, "energy_above_hull_meV_per_atom": 0, "cohesive_energy_eV_per_atom": 4.08, "band_gap_eV": 0.0, "states_at_fermi_level_per_eV_per_atom": 0.58, "unenhanced_sommerfeld_coefficient_mJ_per_K2_per_mol_of_atoms": 1.38, "density_g_per_cm3": 7.61, "volume_Å3_per_atom": 13.19, "magnetic_order": "none", "dimensions_of_bonding": 3, "is_polar": false, "nearest_neighbours_Å": {"Cu–Cu": 2.4, "Sc–Cu": 2.83}, "neighbours": {"Sc": "16 Cu (12 at 2.83 and 4 at 2.95 Å)", "Cu1": "12 Cu at 2.82 Å and 4 Sc at 2.95 Å", "Cu2": "9 Cu (3 at 2.40, 3 at 2.42 and 3 at 2.82 Å) and 3 Sc at 2.83 Å [icosahedron]"}, "lowest_mixture_of_other_formulas": [{"formula": "Sc2Cu7", "space_group": "C2/m", "share_of_atoms": 0.75, "formation_energy_eV_per_atom": -0.219, "structure_is_from": "our own calculations"}, {"formula": "Cu", "share_of_atoms": 0.25}], "energy_above_that_mixture_meV_per_atom": -2}, "structure": {"cell": {"a": 6.815}, "sites": [["Sc", "4a", 0, 0, 0], ["Cu", "4c", 0.25, 0.25, 0.25], ["Cu", "16e", 0.6243, 0.6243, 0.6243]], "relaxed_in": "r²SCAN", "before_relaxation": {"source": "a calculated one from the Open Quantum Materials Database", "space_group": "F-43m", "cell": {"a": 6.856}, "sites": [["Sc", "4a", 0, 0, 0], ["Cu", "4c", 0.25, 0.25, 0.25], ["Cu", "16e", 0.6244, 0.6244, 0.6244]]}}, "notes_on_the_results": {"notes": ["Learned potentials relaxed some other structures of this formula and put them higher, and DFT didn't calculate them, so one may still be lower. The nearest is in space group P6/mmm, and is estimated to lie about 35 meV per atom higher.", "The relaxed crystal is itself among the listed phases, one built by analogy with a form of LuCu₅.", "No lower state came from starting with parallel or opposed spins. The first, coarse run had moments, which died in the relaxation."]}, "run_times": {"relaxation_and_ground_state": ["The learned potential PET-MAD, first guess at the structure, which DFT may not use (6 atoms): 8 s on 4 vCPUs (AMD EPYC).", "r²SCAN single point, 9 runs: from 5 s (6 atoms, 8×8×8 k-mesh, light settings) to 20 s (12 atoms, 256 k-points, spin-polarised, light settings) on 4 vCPUs (AMD EPYC), summing to 87 s.", "r²SCAN relaxation, 2 runs (6 atoms, 8×8×8 k-mesh, spin-polarised): 16 s (4 steps) and 17 s (5 steps) on 4 vCPUs (AMD EPYC).", "r²SCAN single point with band energies (6 atoms, 8×8×8 k-mesh, bands at 108 k-points): 10 s on 4 vCPUs (AMD EPYC).", "Together these used 9.2 vCPU-minutes."]}}